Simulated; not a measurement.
{"formula": "Ba3Ca12Mg", "space_group": "P4/mmm", "property": "optical response and colour of a metal", "method": {"name": "r²SCAN", "program": "dft", "known_error": "In our tests on 21 metals, its reflectance near 633 nm missed the measured one by 4 percentage points in the median, but by 19 to 28 in copper, TiN and AuAl₂, and in an earlier test by 38 in VN."}, "notes": ["The spectrum is that of independent particles, without local fields or spin–orbit coupling. The free electrons' damping isn't calculated, but taken as 0.1 eV. The transitions between bands are smeared by 0.1 eV, and their lifetimes, which would smooth peaks and dips, are left out.", "A reflectance is a flat surface's at normal incidence, and the colour is that of its mirror reflection in daylight. They and ε are means over polarisations. The film is free-standing and has that mean ε, and the sunlight is AM1.5G. The sphere is far smaller than the wavelength, and a value for a range is a mean over photon energy.", "The lowest plasmon is taken as the first energy at which ε₁ rises through zero with an ε₂ under 2, or under 5 if that zero is sharp. The strongest peak of energy loss can lie far higher. Over 8 eV ε₁ often grazes zero, so the plasmon can be many eV wide, and another zero could have counted. Its energy hasn't been tested against measurement."], "structure": {"cell": {"a": 6.013, "c": 20.044}, "sites": [["Ba", "1a", 0, 0, 0], ["Ba", "2g", 0, 0, 0.2696], ["Ca", "1c", 0.5, 0.5, 0], ["Ca", "1d", 0.5, 0.5, 0.5], ["Ca", "2h", 0.5, 0.5, 0.2691], ["Ca", "4i", 0, 0.5, 0.1347], ["Ca", "4i", 0, 0.5, 0.4005], ["Mg", "1b", 0, 0, 0.5]], "relaxed_in": "r²SCAN", "starting_structure": "a calculated one from the Alexandria database"}, "values": {"unscreened_plasma_energy_of_free_electrons_eV": 1.9, "least_unscreened_plasma_energy_over_polarisations_eV": 1.72, "polarisation_of_plasmon_and_onset": "across c", "lowest_plasmon_eV": 8.15, "interband_onset_eV": null, "reflectance_percent": {"450 nm": 55, "550 nm": 67, "633 nm": 71, "650 nm": 70}, "permittivity_at_633_nm": {"ε1": -8.3, "ε2": 6.1}, "interband_ε2": {"0.5 eV": 87, "0.75 eV": 36, "1 eV": 21, "1.25 eV": 16, "1.5 eV": 11, "2 eV": 5.6, "3 eV": 3.0, "5 eV": 2.9}, "plasmonic_quality_−ε1/ε2_at_633_nm": 1.4, "colour_CIELAB": {"L*": 85, "a*": 1, "b*": 10, "C*": 10}, "sunlight_absorbed_by_an_opaque_piece_percent": 32, "daylight_through_a_10_nm_film_percent": 59, "width_of_hyperbolic_range_eV": 0.0, "absorption_of_a_small_sphere_in_water_um2_per_um3": {"400 to 700 nm": 64, "700 to 1350 nm": 7.4}, "mean_interband_ε2_from_800_to_2500_nm": 29}, "ground_state": {"method": "r²SCAN", "program": "dft", "energy_above_hull_meV_per_atom": 43, "magnetic_order": "none"}, "notes_on_the_results": {"notes": ["The free electrons' plasma energy is 1.90 eV (2.0 across c and 1.7 along c). The plasmon is given for light polarised across c, where the crystal conducts best. That polarisation's ε₁ first rises through zero at 4.01 eV, but with an ε₂ of 2.0 that is too damped to count as a plasmon. With such a loss a zero counts only if its width is under a fifth of its energy, and this one's width is 2.47 eV. The lowest zero that is sharp, or has little loss, is the plasmon at 8.15 eV.", "Up to 8 eV, the mean ε₂ of the transitions between bands has a local peak of 3.0 at 4.8 eV. For light polarised across c, the ε₂ of the transitions between bands is already over 1 at 0.3 eV, the lowest energy that is looked at, so no onset is given. A clear window, in which it stays under 1 just above the plasmon, is looked for only where the plasmon lies under 5 eV.", "At 633 nm, depending on the polarisation, it reflects 74% across c and 64% along c, a contrast of 9 points by the unrounded values.", "Between 0.5 and 5 eV, a small sphere of it in water absorbs with its most prominent peak at 3.24 eV, where its cross-section for each volume is 109 μm² per μm³ and ε is −3.0 + 2.9i for the polarisation that absorbs most. The sphere's plasmon needs ε₁ near −3.5 and a small ε₂.", "From 4.02 eV to 4.42 eV, ε₁ is negative for one polarisation and positive for another. But to count as hyperbolic it has to be larger in size than ε₂ in both, and no such range is 0.05 eV wide. Within that stretch it comes nearest at 4.26 eV, where ε is 0.32 + 2.4i across c and −0.27 + 1.9i along c."]}, "run_times": {"this_property": ["r²SCAN single point with independent-particle optics (16 atoms, 100 k-points, 50-point k-mesh for the optics, 343 bands, k·p interpolation between the k-points): 3.5 min on 4 vCPUs (AMD EPYC)."]}}